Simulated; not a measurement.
{"formula": "Cu2ZnSiTe2Se2", "space_group": "C2", "property": "elastic stiffness", "method": {"name": "r²SCAN, from the stresses under strains of about 1% with the atoms relaxed, at 0 K", "program": "dft", "known_error": "In our tests of r²SCAN on semiconductors and insulators without moments, the bulk modulus was typically 6% from the measured one (167 crystals), and the shear modulus 4%, mostly too high (57)."}, "notes": ["The constants are the independent ones, in Voigt's notation, with x along a and y in the plane of a and b.", "The first three moduli are a polycrystal's, as Hill's means of Reuss's and Voigt's bounds, and they give the sound speeds and the Debye temperature. The hydrostatic bulk modulus is a single crystal's, in the limit of zero pressure. The minimum conductivity is Cahill's estimate of what vibrations alone would carry in the same solid fully disordered, at high temperature, and isn't the crystal's.", "An elastically stable crystal can still have unstable vibrations.", "The values leave out spin–orbit coupling.", "The remaining notes are on the crystal's structure and ground state.", "r²SCAN puts Cu's and Ag's filled d levels too high, so such a compound's gap is typically 0.6 to 1.1 eV too narrow, and can close."], "values": {"bulk_modulus_GPa": 63.2, "shear_modulus_GPa": 29.4, "young_modulus_GPa": 76.4, "poisson_ratio": 0.3, "elastically_stable": true, "elastic_constants_GPa": {"C11": 102, "C12": 50.5, "C13": 38.1, "C22": 88.3, "C23": 50.7, "C33": 99.9, "C44": 39.5, "C55": 27.3, "C66": 40.5, "C15": -11.3, "C25": 1.0, "C35": 10.5, "C46": 1.1}, "density_g_per_cm3": 5.54, "hydrostatic_bulk_modulus_GPa": 63.2, "bulk_modulus_bounds_GPa": [63.2, 63.2], "shear_modulus_bounds_GPa": [27.3, 31.5], "universal_anisotropy_index": 0.76, "bulk_over_shear_modulus": 2.15, "young_moduli_along_x_y_z_GPa": [64.9, 51.4, 64.5], "linear_compressibilities_along_x_y_z_per_TPa": [5.2, 5.27, 5.36], "longitudinal_sound_speed_km_per_s": 4.3, "transverse_sound_speed_km_per_s": 2.3, "mean_sound_speed_km_per_s": 2.57, "debye_temperature_K": 267, "minimum_lattice_thermal_conductivity_W_per_m_K": 0.6}, "structure": {"cell": {"a": 12.779, "b": 5.76, "c": 5.737, "beta": 115.88}, "sites": [["Cu", "4c", 0.2498, 0, 0.2779], ["Zn", "2a", 0, 0.4869, 0], ["Si", "2b", 0, 0.0264, 0.5], ["Te", "4c", 0.1314, 0.7658, 0.8697], ["Se", "4c", 0.1234, 0.2446, 0.3836]], "relaxed_in": "r²SCAN", "starting_structure": "a calculated one from the Open Quantum Materials Database"}, "ground_state": {"method": "r²SCAN", "program": "dft", "energy_above_hull_meV_per_atom": 37, "magnetic_order": "none"}, "run_times": {"this_property": ["r²SCAN relaxation in a fixed cell for the elastic constants, 9 runs (8 atoms, 245 k-points): from 13 s (3 steps) to 56 s (5 steps) on 16 vCPUs (AMD EPYC), summing to 5.1 min."]}}